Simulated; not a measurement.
{"formula": "Sc5Al", "space_group": "Cmmm", "property": "surface energy and work function", "of": {"face": "(1 1 0)", "terminations": ["Sc, with Sc at 0.68 Å and Sc at 1.43 Å beneath it as cut", "Sc, with Sc at 0.76 Å and Al at 1.46 Å beneath it as cut"]}, "method": {"name": "r²SCAN on a slab", "program": "dft", "known_error": "In our r²SCAN tests on four faces of Fe and Ni, work functions were 0.25 to 1.0 eV too low, and Fe's mean surface energy matched measurement; other magnets' are untested."}, "notes": ["The slab was started in the crystal's magnetic order, and no other was tried at the face.", "The surface stress is rough: in our test on one face of a metal, it went from 0.8 to 1.9 N/m with the mesh and the thickness.", "The moments are sizes, for each element's outermost atoms, however deep those lie. Each is within a sphere whose radius is about 0.4 of its atom's shortest bond, so a change in that bond at the face changes the value by that alone.", "The cut breaks 30.9 Sc–Sc (3.08 to 3.39 Å) and 12.4 Sc–Al (3.13 to 3.19 Å) bonds per nm², for the two new faces together.", "The slab's two sides differ, so its energy and stress are their means, and any pair of numbers is in the order of the terminations.", "The slab is bare and stoichiometric. A learned potential (PET-OMat) chose its cut and starting positions, from which r²SCAN relaxed it, with its middle held. A reconstruction may have been missed, and no other thickness was tried."], "caution": "The crystal's structure or ground state is in some doubt; see the notes after the results.", "values": {"mean_surface_energy_J_per_m2": 1.45, "work_function_eV": [3.3, 2.92], "mean_tensile_surface_stress_averaged_over_directions_N_per_m": 1.7, "outer_atoms_move_out_from_slab_middle_A": [{"Sc": -0.07}, {"Sc": -0.1}], "moment_within_spheres_of_topmost_atoms_μB": [{"Sc": 0.49}, {"Sc": 0.12}], "their_moment_within_spheres_in_the_crystal_μB": [{"Sc": 0.26}, {"Sc": 0.42}]}, "structure": {"cell": {"a": 4.49, "b": 13.814, "c": 4.45}, "sites": [["Sc", "2a", 0, 0, 0], ["Sc", "4i", 0, 0.3353, 0], ["Sc", "4j", 0, 0.1583, 0.5], ["Al", "2c", 0.5, 0, 0.5]], "relaxed_in": "r²SCAN", "starting_structure": "a calculated one from the Alexandria database", "slab": {"atoms": 36, "thickness_A": 12.8, "surface_cell": {"a": 7.26, "b": 8.9, "gamma": 90.0}}}, "ground_state": {"method": "r²SCAN", "program": "dft", "energy_above_hull_meV_per_atom": 56, "magnetic_order": "antiferromagnetic"}, "notes_on_the_results": {"notes": ["Another cut of this face gives 1.43 J/m².", "The remaining notes are on the crystal's structure and ground state.", "DFT often gives a metal weak moments that the real one lacks, so this one's may not be real.", "In its magnetic order, a distortion shifts atoms by up to 0.03 Å, which is averaged out in the structure that is given."]}, "run_times": {"this_property": ["The learned potential PET-OMat, first guess at the structure, which DFT may not use (12 atoms): 10 s on 4 vCPUs (AMD EPYC).", "The learned potential PET-OMat, screening and relaxations of candidate slabs, 3 runs (at most 96 atoms): from 43 s (1 face) to 3.1 min (13 faces) on 16 vCPUs, summing to 4.8 min.", "r²SCAN relaxation in a fixed cell, 6 runs (spin-polarised, cell with vacuum): from 69 s to 9.5 min (both of those: 24 atoms, 45 k-points, 5 steps) on 16 vCPUs, summing to 27 min.", "r²SCAN single point, 10 runs (spin-polarised): from 65 s (12 atoms, 832 k-points) to 13 min (72 atoms, 28 k-points, cell with vacuum) on 16 vCPUs, summing to 42 min.", "Together these used 20 vCPU-hours.", "These runs were for 6 cuts of its faces together."]}}